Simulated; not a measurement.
{"formula": "Na2CaCeBr8", "space_group": "P2/m", "property": "Bader charges", "method": {"name": "r²SCAN+rVV10, with Bader's analysis of the density", "program": "our DFT code", "known_error": "In our tests on over 100 crystals, our DFT code's and VASP's mean charges of an element differed by 0.01 e in the median, and by about 0.3 e at most, in perchlorates, where our DFT code's match a calculation with all the electrons."}, "notes": ["Sites are numbered by element in the order of the structure's list, and are given only where an element's atoms differ by 0.05 e or more.", "A Bader charge is not an oxidation state: in a salt it's usually smaller, and in an alloy it also counts how the atoms share the space.", "Our own script averages the atoms' charges, and gives any maximum of the density on a bond between two like atoms of a non-metal or metalloid to those atoms.", "The remaining notes are on the crystal's structure and ground state.", "r²SCAN leaves the 4f electron of trivalent Ce at the Fermi level, which can make an insulator a metal. A partly filled 4f shell has several states in r²SCAN, and a calculation can end in one that is up to 0.1 eV per atom above the lowest."], "caution": "The crystal's structure or ground state is in some doubt; see the notes after the results.", "values": {"mean_charges_e": {"Na": 0.88, "Ca": 1.57, "Ce": 2.07, "Br": -0.67}, "charges_of_unlike_sites_e": {"Br1": -0.8, "Br2": -0.62, "Br3": -0.64}, "mean_basin_volumes_Å3": {"Na": 9.6, "Ca": 14.0, "Ce": 18.8, "Br": 41.5}}, "structure": {"cell": {"a": 6.508, "b": 8.595, "c": 6.918, "beta": 92.42}, "sites": [["Na", "2i", 0, 0.2368, 0], ["Ca", "1g", 0.5, 0, 0.5], ["Ce", "1h", 0.5, 0.5, 0.5], ["Br", "2m", 0.2473, 0, 0.1668], ["Br", "2n", 0.2498, 0.5, 0.1661], ["Br", "4o", 0.2606, 0.2624, 0.6518]], "relaxed_in": "r²SCAN+rVV10", "starting_structure": "a calculated one from the Alexandria database"}, "ground_state": {"method": "r²SCAN+rVV10", "program": "our DFT code", "energy_above_hull_meV_per_atom": 38, "magnetic_order": "none"}, "notes_on_the_results": {"notes": ["The remaining notes are on the crystal's structure and ground state.", "At its size, the gap in r²SCAN+rVV10 is typically 20 to 40% too narrow, by our tests, and can be under half the real one.", "Its Ce comes out tetravalent, with no moment, which is doubtful in a compound without N, O, F or Cl: in our tests Ce was trivalent in all 30 such compounds that had a gap and a measured structure, though most of their formulas ask for that. So the real crystal, if it exists, may have moments on Ce, and then a narrower gap or none, whatever the method's usual error."]}, "run_times": {"this_property": ["Our DFT code, r²SCAN+rVV10 single point with Bader charges (12 atoms, 96 k-points): 29 s on 16 vCPUs (Intel Xeon)."]}}